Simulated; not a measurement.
{"material": "amorphous SiO₂", "defect": "Ge in place of Si", "method": "These results are calculated by density functional theory, in the hybrid HSE06 unless a key names another functional. The film is modelled by 6 periodic cells, with no surface, which were chosen from 12 for a low energy, a wide gap and few dangling bonds. First the learned potential PET-MAD-S 1.6 quenched them from the melt at about 80 K/ps, with springs to keep hot anions from pairing. r²SCAN then aged each by keeping whichever of over 100 local disturbances lowered it, and r²SCAN+rVV10 relaxed it to zero stress. Plain r²SCAN then relaxed its atoms once more. Each site is a random Si atom of a cell. The film only relaxes about the defect, and isn't melted or annealed with it, so an impurity that was there during growth may be bonded otherwise. Our plane-wave PAW DFT code relaxed each charge at fixed volume and spin, first in r²SCAN (500 eV) from distorted starts and from the neighbouring charges' structures, and then in HSE06 (450 eV) from the best of those, at the k-point (¼, ¼, ¼), with Γ too for the band edges. Spin–orbit coupling and zero-point motion are left out. Charged cells have Kumagai and Oba's correction, and vertical levels that of Gake et al., both in our own code, with the film's dielectric constants from perturbation theory in r²SCAN, at Γ in one to three of its cells.", "known_error": "In our tests, mostly on vacancies, H and main-group guests in oxides and nitrides, a site's thermodynamic level in HSE06 moved by 0.05 eV in VASP at the same structures (root mean square), by 0.2 in a cell four times as large, and by 0.2 with 60% more starts, which moved a mean of six sites by 0.1. Most hardly moved, and a few by 1 eV or more. Those starts moved HSE06's vertical levels by 0.4 eV, and formation energies in both HSE06 and r²SCAN by 0.2, apart from two sites in Si₃N₄. Where we compared them, HSE06's gaps of such cells lay from about 1.5 eV under measured ones (SiO₂ and AlN) to about 1 over (Nb₂O₅), so whether a level near an edge is in a real film's gap isn't settled.", "check_against_measurements": "In HSE06, eleven vertical levels in amorphous oxides were 0.9 eV from measured absorption, photoemission and detrapping energies (root mean square), which misses our bar of 0.6, though an absorption also has the attraction that these leave out. The error in a change was 1.2 eV, against 2.1 for predicting none. HSE06's thermodynamic levels in two silicate glasses failed against redox potentials in melts: under 80% of pairs were in order, and changes were worse than predicting none. A melt compensates each charge and these cells don't, and the errors follow the defect's charge, by about 1 eV for each unit.", "warnings": ["Some of these results are doubtful; see the notes after them."], "definitions": "A level is the Fermi level at which two relaxed charges are equal in energy, whatever barrier lies between them. A vertical level keeps the atoms of its first charge, and has no attraction between electron and hole. Each method's edges are its own highest filled and lowest empty levels of the same cell with nothing added. They can be tail states, and they and the film's own traps can lie on the miscoordinated atoms that a fast quench leaves. U is the level at which a charge gains an electron less that at which it loses one. It is given only at sites where every carrier is on or beside the defect, and the spin on the Ge changes in both steps with no bond between anions made or broken, so its mean needn't be the difference of the mean levels. A carrier counts as spread if under about half of it lies in a sphere of 15 atoms' volume. So small a cell can't hold a shallow, hydrogen-like state. A state with no unpaired electron is spin-restricted. Each method has its own state of each charge, which is the lowest that it found, except that one with a spread carrier has to be 0.7 eV lower to count, and one with a carrier trapped elsewhere 0.5 eV. Charges that weren't tried can be lower, as the film itself can trap further carriers. A bond is any contact within 0.45 Å of the covalent radii's sum that no third atom bridges at over 80°. Formation energies have the Fermi level at the method's own valence edge, and exchange atoms with Ge and Si. They leave out what the glass itself gained, where undoing the defect shows a gain. If the Ge held all the change, its formal valence would be the charge plus 4. An atom's spin or share is that in its Voronoi cell.", "charges_tried": ["+1", "0", "−1", "−2"], "site": "4 of 6", "place_angstrom": [2.25, 11.88, 8.77], "bonds_of_the_Si_that_was_there_in_r2scan": "O at 1.60, O at 1.60, O at 1.60, O at 1.61 Å", "the_host_cells_atoms_by_number_of_bonds_in_r2scan": {"O": {"2": 72}, "Si": {"4": 36}}, "structure_before_relaxing_made_from_the_r2scan_host": {"lattice_angstrom": [[11.41, 0.223, 0.147], [0.223, 12.046, -0.093], [0.147, -0.094, 12.041]], "positions_angstrom": {"O1": [6.45, 6.72, 9.76], "O2": [2.23, 5.91, 9.3], "O3": [4.02, 2.93, 5.45], "O4": [10.4, 8.56, 7.47], "O5": [5.74, 7.65, 3.22], "O6": [7.11, 5.96, 4.76], "O7": [0.32, 7.21, 5.34], "O8": [8.82, 6.35, 10.98], "O9": [1.37, 2.46, 5.57], "O10": [2.19, 7.84, 0.59], "O11": [10.82, 7.59, 9.81], "O12": [8.54, 3.82, 3.38], "O13": [9.56, 9.75, 0.67], "O14": [0.62, 6.13, 2.06], "O15": [2.11, 3.49, 10.1], "O16": [2.99, 0.72, 0.73], "O17": [9.32, 1.79, 11.4], "O18": [7.53, 3.39, 10.34], "O19": [2.1, 5.39, -0.1], "O20": [8.38, 8.29, 9.2], "O21": [4.98, 0.57, 4.84], "O22": [0.73, 9.84, 1.33], "O23": [10.17, 10.09, 9.67], "O24": [11.16, 5.97, 7.54], "O25": [3.62, 11.52, 2.97], "O26": [10.0, 3.88, 6.52], "O27": [7.49, 8.54, 4.92], "O28": [10.43, 8.42, 2.69], "O29": [8.2, 3.86, 0.78], "O30": [3.13, 5.92, 2.19], "O31": [2.86, -0.24, 10.22], "O32": [2.95, 11.1, 7.57], "O33": [11.42, 5.29, 10.76], "O34": [10.65, 7.32, 0.34], "O35": [8.27, 2.16, 5.46], "O36": [7.47, 8.48, 11.68], "O37": [3.11, 10.21, 0.08], "O38": [9.35, 5.94, 2.15], "O39": [6.85, 1.59, 12.06], "O40": [8.44, 2.44, 8.03], "O41": [0.8, 11.22, 8.96], "O42": [5.89, 10.27, 3.75], "O43": [2.76, 7.3, 4.4], "O44": [5.35, 11.64, 11.32], "O45": [9.19, 6.81, 5.99], "O46": [11.1, 11.71, 11.49], "O47": [2.26, 4.69, 4.49], "O48": [6.73, 4.58, 8.16], "O49": [2.59, 4.38, 7.09], "O50": [1.54, 11.88, 5.49], "O51": [7.61, 9.15, 2.22], "O52": [5.39, 0.44, 1.81], "O53": [3.8, 2.08, 2.99], "O54": [6.28, 2.6, 3.87], "O55": [11.81, 1.99, 10.95], "O56": [10.29, 11.2, 2.79], "O57": [11.46, 3.49, 8.66], "O58": [3.84, 10.42, 5.31], "O59": [6.74, 5.4, 2.25], "O60": [1.11, 9.35, 10.81], "O61": [11.14, 1.33, 4.03], "O62": [2.44, 7.03, 6.97], "O63": [10.72, 1.42, 1.46], "O64": [1.68, 9.3, 5.96], "O65": [4.7, 5.42, 4.09], "O66": [1.8, 1.4, 8.53], "O67": [9.22, 4.8, 8.84], "O68": [4.54, 5.96, 8.07], "O69": [8.6, 1.27, 3.06], "O70": [7.46, 11.13, 0.4], "O71": [6.77, 7.05, 7.12], "O72": [10.57, 1.37, 6.57], "Si73": [7.89, 2.45, 3.93], "Si74": [8.23, 4.77, 2.11], "Si75": [3.82, 0.72, 2.11], "Si76": [6.12, 0.23, 0.39], "Si77": [1.97, 6.35, 1.17], "Si78": [8.0, 2.65, 11.69], "Si79": [2.95, 5.78, 7.85], "Si80": [3.76, 11.54, 11.54], "Si81": [0.41, 1.15, 5.37], "Si82": [7.95, 3.77, 8.85], "Si83": [1.83, 7.72, 5.65], "Si84": [2.46, 10.69, 6.08], "Si85": [10.61, 7.2, 6.61], "Si86": [1.05, 2.46, 9.49], "Si87": [10.56, 6.99, 1.92], "Si88": [4.66, 11.19, 4.19], "Si89": [10.52, 4.55, 7.9], "Si90": [2.54, 3.59, 5.66], "Si91": [7.95, 9.63, 0.71], "Si92": [9.93, 8.66, 9.0], "Si93": [10.43, 6.55, 10.97], "Si94": [10.15, 0.79, 2.86], "Si95": [11.5, 10.68, 10.33], "Si96": [10.6, 9.87, 1.92], "Si97": [6.05, 6.09, 3.54], "Si98": [10.74, 1.23, 11.89], "Si99": [1.75, 9.32, 0.18], "Si100": [3.17, 5.84, 3.8], "Si101": [6.7, 8.92, 3.54], "Si102": [7.73, 7.46, 10.43], "Si103": [1.66, 4.98, 10.49], "Si104": [4.8, 2.09, 4.31], "Si105": [9.32, 2.41, 6.65], "Si106": [7.63, 7.13, 5.74], "Si107": [6.13, 6.09, 8.27], "Ge108": [2.25, 11.88, 8.77]}}, "gap_in_hse06_ev": 7.47, "gap_in_r2scan_ev": 6.37, "levels": [{"charges": "+1/0", "above_valence_edge_in_hse06_ev": -0.37, "below_conduction_edge_in_hse06_ev": 7.84, "above_valence_edge_in_r2scan_ev": -0.33, "notes_on_hse06": ["Here it lies below the valence edge, so charge +1 is at best metastable.", "Here the spin changes on the atoms beside the Ge, and hardly on the Ge itself."]}, {"charges": "0/−1", "above_valence_edge_in_hse06_ev": 6.67, "below_conduction_edge_in_hse06_ev": 0.8, "above_valence_edge_in_r2scan_ev": 5.65}, {"charges": "−1/−2", "above_valence_edge_in_hse06_ev": 5.54, "below_conduction_edge_in_hse06_ev": 1.93, "above_valence_edge_in_r2scan_ev": 4.66}, {"charges": "0/−2", "above_valence_edge_in_hse06_ev": 6.11, "below_conduction_edge_in_hse06_ev": 1.37, "above_valence_edge_in_r2scan_ev": 5.16}], "vertical_levels": [{"from_charge": "+1", "to_charge": "0", "above_valence_edge_in_hse06_ev": 1.07, "below_conduction_edge_in_hse06_ev": 6.4}, {"from_charge": "−1", "to_charge": "0", "above_valence_edge_in_hse06_ev": 3.79, "below_conduction_edge_in_hse06_ev": 3.68}, {"from_charge": "−1", "to_charge": "−2", "above_valence_edge_in_hse06_ev": 8.44, "below_conduction_edge_in_hse06_ev": -0.96, "notes_on_hse06": ["Here it lies within the conduction band."]}, {"from_charge": "−2", "to_charge": "−1", "above_valence_edge_in_hse06_ev": 3.69, "below_conduction_edge_in_hse06_ev": 3.78}], "u_by_charge_in_hse06_ev": {"−1": -1.13}, "states_in_hse06": [{"charge": "+1", "unpaired_electrons": 1, "carriers": "on or beside the defect", "formation_energy_in_r2scan_ev": 4.49, "correction_included_in_hse06_ev": 0.45, "bonds_of_the_added_Ge": "O at 1.67, O at 1.69, O at 1.74, O at 1.77 Å", "atoms_with_most_spin": [{"atom": "O32", "spin": 0.47, "from_the_added_atom_angstrom": 1.8, "bonds": "Si at 1.69, Ge at 1.77 Å"}, {"atom": "O41", "spin": 0.35, "from_the_added_atom_angstrom": 1.7, "bonds": "Si at 1.67, Ge at 1.74 Å"}], "other_minima": [{"uncorrected_energy_over_this_in_hse06_ev": -0.4, "unpaired_electrons": 1, "carriers": "some trapped elsewhere in the film"}], "unpaired_electrons_tried_in_either_method": [1], "starts": {"HSE06": 3, "r²SCAN": 9}, "largest_force_ev_per_angstrom": 0.034, "relaxed_positions_of_atoms_that_moved_over_0.15_angstrom": {"O25": [3.66, 11.52, 3.14], "O31": [2.96, -0.08, 10.33], "O32": [2.74, 10.72, 7.65], "O42": [5.87, 10.22, 3.91], "O43": [2.71, 7.2, 4.29], "O58": [3.88, 10.58, 5.54], "O64": [1.66, 9.25, 5.66], "O66": [1.79, 1.52, 8.42], "Si88": [4.73, 11.23, 4.33]}}, {"charge": "0", "unpaired_electrons": 0, "lowest_of_the_charges_tried_at_fermi_levels": "below 6.11 eV", "formation_energy_in_r2scan_ev": 4.16, "bonds_of_the_added_Ge": "O at 1.70, O at 1.71, O at 1.72, O at 1.72 Å", "unpaired_electrons_tried_in_either_method": [0], "starts": {"HSE06": 2, "r²SCAN": 8}, "largest_force_ev_per_angstrom": 0.039, "relaxed_positions_of_atoms_that_moved_over_0.15_angstrom": {"O32": [3.05, 10.96, 7.49]}}, {"charge": "−1", "unpaired_electrons": 1, "carriers": "on or beside the defect", "formation_energy_in_r2scan_ev": 9.81, "correction_included_in_hse06_ev": 0.36, "bonds_of_the_added_Ge": "O at 1.81, O at 1.82, O at 1.82, O at 1.92 Å", "atoms_with_most_spin": [{"atom": "Ge108", "spin": 0.53}, {"atom": "O32", "spin": 0.21, "from_the_added_atom_angstrom": 1.9, "bonds": "Si at 1.59, Ge at 1.92 Å"}, {"atom": "O66", "spin": 0.1, "from_the_added_atom_angstrom": 1.8, "bonds": "Si at 1.59, Ge at 1.82 Å"}], "unpaired_electrons_tried_in_either_method": [1], "starts": {"HSE06": 1, "r²SCAN": 17}, "largest_force_ev_per_angstrom": 0.035, "relaxed_positions_of_atoms_that_moved_over_0.15_angstrom": {"O2": [2.17, 5.93, 9.15], "O16": [2.96, 0.71, 0.98], "O19": [2.09, 5.51, -0.26], "O21": [5.18, 0.57, 4.94], "O25": [3.65, 11.53, 3.23], "O30": [3.16, 5.77, 2.02], "O31": [2.6, -0.01, 10.53], "O32": [2.37, 10.2, 7.67], "O41": [0.74, 11.54, 9.0], "O42": [5.82, 10.18, 3.96], "O43": [2.71, 7.02, 4.22], "O44": [5.26, 11.77, 11.38], "O47": [2.33, 4.43, 4.31], "O49": [2.57, 4.45, 6.94], "O50": [1.51, 11.77, 5.63], "O51": [7.47, 9.21, 2.23], "O53": [3.9, 2.06, 3.13], "O58": [3.9, 10.62, 5.67], "O62": [2.47, 7.09, 6.82], "O64": [1.76, 9.19, 5.31], "O65": [4.73, 5.27, 3.93], "O66": [1.86, 1.54, 8.43], "Si75": [3.86, 0.67, 2.3], "Si80": [3.67, 11.64, 11.69], "Si83": [1.82, 7.6, 5.43], "Si84": [2.35, 10.46, 6.11], "Si88": [4.7, 11.21, 4.44], "Si95": [11.58, 10.82, 10.27], "Si100": [3.18, 5.61, 3.62], "Si104": [4.91, 2.08, 4.42], "Ge108": [2.49, 11.84, 8.66]}}, {"charge": "−2", "unpaired_electrons": 0, "carriers": "on or beside the defect", "lowest_of_the_charges_tried_at_fermi_levels": "above 6.11 eV", "formation_energy_in_r2scan_ev": 14.47, "correction_included_in_hse06_ev": 1.41, "bonds_of_the_added_Ge": "O at 1.80, O at 1.92, O at 1.97 Å", "unpaired_electrons_tried_in_either_method": [0, 2], "starts": {"HSE06": 1, "r²SCAN": 27}, "largest_force_ev_per_angstrom": 0.039, "relaxed_positions_of_atoms_that_moved_over_0.15_angstrom": {"O1": [6.57, 6.99, 9.63], "O2": [2.37, 5.76, 9.27], "O7": [0.39, 6.98, 5.48], "O8": [8.91, 6.55, 10.71], "O10": [2.05, 7.85, 0.19], "O11": [10.98, 7.9, 9.88], "O15": [2.01, 3.31, 10.08], "O16": [2.93, 0.59, 0.98], "O18": [7.35, 3.25, 10.34], "O20": [8.56, 8.76, 9.35], "O21": [5.05, 0.56, 5.0], "O22": [0.7, 9.79, 1.11], "O23": [10.63, 10.43, 9.16], "O24": [11.1, 5.86, 7.75], "O25": [3.66, 11.39, 3.23], "O27": [7.68, 8.45, 4.84], "O29": [8.17, 3.98, 0.67], "O30": [3.12, 6.14, 2.06], "O31": [2.69, 0.03, 10.41], "O32": [2.39, 10.81, 7.87], "O33": [11.47, 5.42, 10.58], "O39": [6.79, 1.67, 12.3], "O41": [0.52, 12.42, 9.14], "O42": [5.87, 10.19, 4.14], "O44": [5.29, 11.79, 11.38], "O45": [9.26, 6.64, 5.96], "O47": [2.3, 4.59, 4.28], "O48": [6.83, 4.68, 8.23], "O49": [2.62, 4.52, 6.9], "O51": [7.47, 9.35, 2.25], "O52": [5.38, 0.25, 1.93], "O53": [3.82, 1.94, 3.11], "O55": [11.82, 2.16, 11.24], "O57": [11.46, 3.19, 8.7], "O58": [3.81, 10.54, 5.71], "O60": [1.26, 9.82, 10.53], "O62": [2.53, 7.14, 7.05], "O64": [1.61, 9.25, 5.77], "O65": [4.69, 5.41, 3.91], "O66": [2.25, 1.58, 8.38], "O67": [9.27, 4.55, 9.06], "O69": [8.59, 1.16, 3.19], "Si75": [3.82, 0.54, 2.3], "Si77": [1.97, 6.42, 0.96], "Si84": [2.29, 10.64, 6.31], "Si85": [10.63, 7.02, 6.71], "Si86": [1.06, 1.96, 9.48], "Si88": [4.65, 11.16, 4.51], "Si89": [10.57, 4.36, 8.11], "Si92": [10.14, 8.93, 8.96], "Si93": [10.53, 6.7, 10.84], "Si95": [11.7, 11.27, 10.07], "Si99": [1.73, 9.43, -0.1], "Si102": [7.84, 7.71, 10.35], "Si103": [1.67, 4.8, 10.39], "Ge108": [3.59, 12.23, 8.52]}}], "notes_on_the_results": {"warnings": ["HSE06 often shares a hole between two O in silica, as at five of our six sites of Al there, where spin resonance finds it on one."]}}